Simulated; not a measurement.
{"fragment": "CH2C(C)CH", "formula": "C4H3", "face": "CsCl-type RuSi(110)", "about": "Part of a network of reactions for the thermal atomic layer deposition of RuSi on itself. The slab was cut from the crystal at rev-vdW-DF2's lattice (a = 2.931 Å), and is 6.3 Å thick, with its lowest 50% of atoms held and Ru and Si outermost. In rev-vdW-DF2 it had the lowest surface energy of 8 endings of 5 low-index faces that aren't polar, each in its smallest cell, at chemical potentials midway between those of the film's equilibria with its two neighbouring solids. In rev-vdW-DF2's tests of this slab with Cl, CO and an adatom, a finer k-mesh than the energies' moved an energy of adsorption by up to 0.03 eV (1.5%), a wider cell (where the site was the same) by 0.02 eV (1.1%), and more held layers by 0.04 eV (2.2%), where the percentages are of those energies' mean size. The film is taken to be this form of the crystal, though it may grow in another, or be amorphous.", "method": "Plane-wave PAW DFT. rev-vdW-DF2 made the structures and vibrations, from starts that learned potentials proposed, and r²SCAN+rVV10, optB88-vdW and RPBE are single points on those structures. optB88-vdW is close kin to rev-vdW-DF2, so their agreement shows little, and RPBE has no dispersion, so it binds large fragments too weakly. A star marks what is adsorbed. Each fragment is alone in its cell on a clean face, where a film that grows is crowded and rough. Energies are electronic, with no zero-point energy unless they say so. The slab is Ru32Si32, with its lowest 32 atoms held, in a cell of 0.97 nm² by 22.5 Å, with a dipole correction. Its k-mesh is 2×2 shifted for structures and 3×3 for energies, which are extrapolated from a Gaussian smearing of 0.2 eV. Each energy had a search for lower electronic states. rev-vdW-DF2's also tested for a magnet, and the other methods have spin only where it found one. Free molecules and solids were relaxed in rev-vdW-DF2 too, in cells and meshes of their own, and each method has one cutoff for them and the slab. Atoms count as bonded within 1.22 times the sum of their covalent radii plus 0.1 Å, and hollows of different stacking aren't told apart. Wavenumbers are with the slab held still, so by the reduced mass the stretch of a bond to one of its atoms is too low, by up to about half where that atom is much the lighter.", "search": "The learned potential PET-MAD relaxed 112 starts, which were made by docking it at random sites. It then tried 64 changes to the lowest. Another learned potential relaxed 144 more starts. DFT relaxed 5 of the proposed structures.", "known_errors": ["Against 9 binding energies of H, O and small molecules on Ru, Rh and Ir, derived from measurements, the mean absolute error was 0.33 eV (29% of the mean size) in rev-vdW-DF2, 0.49 (43%) in r²SCAN+rVV10, 0.33 (29%) in optB88-vdW and 0.29 (25%) in RPBE. In rev-vdW-DF2, all of them were too strong. RPBE's error is mostly that of NH₃ and two alkanes, which it binds too weakly or not at all. In rev-vdW-DF2, 7 differences between them of over 0.2 eV (0.61 on average) were 25% off, and 100% had the right sign. So rev-vdW-DF2 missed our pass mark (0.2 eV and 25%, with differences under 50% off and 85% right in sign). Trends between faces are barely tested. No measured case had a halogen, a precursor or a large ligand, or was on Mo or a compound.", "A random 75 early fragments were searched again, about three times as hard and from another seed. In rev-vdW-DF2 that found a state over 0.1 eV lower (3% of a mean formation energy) in 6 of them, by at most 0.8 eV. The larger ones among them had had about 50 to 65 starts on PET-MAD, where later ones have 112."], "first_starts_that_became_something_else_on_PET-MAD": {"cyclo[C(CH2)CCH]*": 7, "cyclo[C(C)CH2CH]*": 5, "CHCCH2C*": 4, "cyclo[C(CH)CCH2]*": 2, "others": 1}, "formation_energy_eV": {"reaction": "4 CH4(g) → CH2C(C)CH* + 6.5 H2(g)", "rev-vdW-DF2": 5.6, "r²SCAN+rVV10": 6.15, "optB88-vdW": 5.67, "RPBE": 7.17, "range": "1.57 eV, 26% of their mean size (0.55 eV without RPBE)", "signs": "agree"}, "in_rev-vdW-DF2": {"bonded": "C to 2 Ru and 1 Si; C to 1 Ru (×2); C to 1 Ru and 1 Si", "bonds_to_the_slab_Å": {"C1–Si(s)": [1.82], "C1–Ru(s)": [2.07, 2.21], "C2–Ru(s)": [2.08], "C3–Si(s)": [1.87], "C3–Ru(s)": [2.27], "C5–Ru(s)": [2.33]}, "own_bonds_Å": {"C1–C2": 1.45, "C2–C3": 1.47, "C3–H4": 1.1, "C2–C5": 1.43, "C5–H6": 1.09, "C5–H7": 1.09}, "bader_charge_e": -1.87, "bader_charges_e": {"C1": -1.02, "C2": -0.05, "C3": -0.82, "H4": 0.04, "C5": -0.11, "H6": 0.06, "H7": 0.05}, "work_function_eV": {"clean": 5.14, "with_it": 4.67}, "d_band_centre_of_the_bonded_atoms_when_clean_eV": -1.33, "largest_move_of_a_slab_atom_Å": 0.35, "wavenumbers_cm-1": "222 243 277 365 388 473 654 688 729 776 807 934 957 1017 1146 1228 1302 1428 2961 3029 3126", "poses_and_their_eV_above_it_on_the_structures_mesh": [["C to 2 Ru and 1 Si; C to 1 Ru (×2); C to 1 Ru and 1 Si", 0.0], ["C to 2 Ru and 1 Si; C to 1 Ru (×2); C to 1 Ru and 1 Si", 0.05], ["C to 2 Ru and 1 Si; C to 1 Ru (×2); C to 1 Ru and 1 Si", 0.11], ["C to 2 Ru and 2 Si; C to 1 Ru and 1 Si (×2); C to 1 Ru", 0.48]], "structure_Å": "C1 0.00 0.00 1.08; C2 0.97 0.70 1.91; C3 1.28 2.09 1.57; H4 2.09 2.53 2.18; C5 2.12 -0.05 2.29; H6 2.02 -1.12 2.50; H7 2.97 0.46 2.75; Si(s) -1.17 0.88 -0.01; Ru(s) 0.07 -1.73 -0.06; Ru(s) 1.88 0.53 0.04; Si(s) 0.57 3.12 0.18"}, "run_times": ["a search for a fragment's poses with the learned potential PET-MAD (71 atoms): 424 s on 16 vCPUs (AMD EPYC).", "relaxations with a learned potential, and not DFT (71 atoms): 47 s on one shared H100.", "rev-vdW-DF2 relaxation of a slab, 6 runs (64 to 71 atoms): 22 to 129 s each on 16 vCPUs (AMD EPYC).", "rev-vdW-DF2 single point on a slab, with a search for lower electronic states, 3 runs (64 to 71 atoms): 13 to 180 s each on 16 vCPUs (AMD EPYC).", "r²SCAN+rVV10 single point on a slab, with a search for lower electronic states, 2 runs (64 to 71 atoms): 57 to 119 s each on 16 vCPUs (AMD EPYC).", "optB88-vdW single point on a slab, with a search for lower electronic states, 2 runs (64 to 71 atoms): 25 to 26 s each on 16 vCPUs (AMD EPYC).", "RPBE single point on a slab, with a search for lower electronic states, 2 runs (64 to 71 atoms): 15 to 27 s each on 16 vCPUs (AMD EPYC).", "rev-vdW-DF2 force constants of an adsorbate by finite differences in the DFT code, 2 runs (71 atoms): 203 to 306 s each on 16 vCPUs (AMD EPYC)."]}